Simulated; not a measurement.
{"formula": "Ag2ICl4", "space_group": "C2/m", "property": "band gap", "method": {"name": "HSE06, without phonons or spin–orbit coupling", "program": "dft", "known_error": "In our tests HSE06 closed several narrow gaps, of up to 0.3 eV, and an optical one of 0.75 eV. A zero can also be false where the real crystal has a lower symmetry."}, "notes": ["The calculation keeps the crystal's symmetry, so it could miss a gap that needs orbitals or charges to order, or atoms to pair."], "caution": "The crystal's structure or ground state is in some doubt; see the notes after the results.", "structure": {"cell": {"a": 18.167, "b": 3.878, "c": 12.524, "beta": 119.25}, "sites": [["Ag", "4i", 0.1048, 0, 0.2775], ["Ag", "4i", 0.3844, 0, 1.0458], ["I", "4i", 0.3031, 0, 0.3327], ["Cl", "4i", 0.066, 0, 0.8078], ["Cl", "4i", 0.2396, 0, 0.1055], ["Cl", "4i", 0.4113, 0, 0.8616], ["Cl", "4i", 0.3637, 0, 0.5676]], "relaxed_in": "r²SCAN+rVV10", "starting_structure": "a calculated one from the Alexandria database"}, "values": {"band_gap_eV": 0.0, "band_gap_with_spin_orbit_eV": null}, "ground_state": {"method": "r²SCAN+rVV10", "program": "dft", "energy_above_hull_meV_per_atom": 58, "band_gap_eV": 0.0, "band_gap_with_spin_orbit_eV": 0.0, "magnetic_order": "none"}, "notes_on_the_results": {"notes": ["HSE06 with spin–orbit coupling wasn't run, since so plain a metal would have no gap with it either.", "The remaining notes are on the crystal's structure and ground state.", "The crystal's relaxation moved far from the starting structure.", "By the formula's charges, there are holes on its Ag or its anions, which r²SCAN+rVV10 may spread too far. So the real crystal may have moments or a gap, as most other salts with such holes do in our calculations."]}, "run_times": {"this_property": ["HSE06 single point with band energies (14 atoms, 48 k-points, bands at 6 k-points): 35 s on 32 vCPUs (Intel Xeon).", "HSE06 single point (14 atoms, 48 k-points): 31 s on 32 vCPUs (Intel Xeon).", "Together these used 35 vCPU-minutes."]}}